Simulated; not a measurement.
{"formula": "SrAgAs", "space_group": "P6_3/mmc", "property": "band gap", "method": {"name": "HSE06, without phonons or spin–orbit coupling, but for the values that name the coupling", "program": "dft", "known_error": "In our tests on 80 compounds of Cu or Ag, HSE06 missed the measured gap by 0.35 eV on average, and was usually too narrow."}, "notes": ["The change that spin–orbit coupling makes to the gap is from HSE06 made self-consistent with it."], "caution": "The crystal's structure or ground state is in some doubt; see the notes after the results.", "values": {"band_gap_eV": 0.36, "gap_type": "direct", "valence_top_at": "Γ", "conduction_bottom_at": "Γ", "least_direct_gap_eV": 0.36, "band_gap_with_spin_orbit_eV": 0.29, "least_direct_gap_with_spin_orbit_eV": 0.29}, "structure": {"cell": {"a": 4.537, "c": 8.381}, "sites": [["Sr", "2a", 0, 0, 0], ["Ag", "2c", "1/3", "2/3", 0.25], ["As", "2d", "1/3", "2/3", 0.75]], "relaxed_in": "r²SCAN", "starting_structure": "a measured one from the Crystallography Open Database"}, "ground_state": {"method": "r²SCAN", "program": "dft", "energy_above_hull_meV_per_atom": 0, "band_gap_eV": 0.1, "magnetic_order": "none"}, "notes_on_the_results": {"notes": ["The remaining notes are on the crystal's structure and ground state.", "Learned potentials relaxed some other structures of this formula and put them higher, and DFT didn't calculate them, so one may still be lower."]}, "run_times": {"this_property": ["HSE06 single point (6 atoms, 144 k-points): 18 s on 16 vCPUs (AMD EPYC).", "HSE06 single point with band energies, 2 runs (6 atoms, 144 k-points, bands at 3 k-points): 32 to 37 s each on 16 vCPUs (AMD EPYC).", "r²SCAN+SOC single point with band energies (6 atoms, 108 k-points, with a search for the band edges): 32 s on 16 vCPUs (Intel Xeon).", "HSE06+SOC single point (6 atoms, 144 k-points): 2.5 min on 16 vCPUs (Intel Xeon).", "HSE06+SOC single point with band energies, 2 runs (6 atoms, 144 k-points, bands at 3 k-points): 3.3 to 8.5 min each on 16 vCPUs.", "Together these used 4.3 vCPU-hours."]}}